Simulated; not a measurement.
{"formula": "Nb4AuSnB2", "space_group": "P-6m2", "property": "Bader charges", "method": {"name": "r²SCAN, with Bader's analysis of the density", "program": "our DFT code", "known_error": "In our tests on over 100 crystals, our DFT code's and VASP's mean charges of an element differed by 0.01 e in the median, and by about 0.3 e at most, in perchlorates, where our DFT code's match a calculation with all the electrons."}, "notes": ["Sites are numbered by element in the order of the structure's list, and are given only where an element's atoms differ by 0.05 e or more.", "A Bader charge is not an oxidation state: in a salt it's usually smaller, and in an alloy it also counts how the atoms share the space.", "Our own script averages the atoms' charges, and gives any maximum of the density on a bond between two like atoms of a non-metal or metalloid to those atoms.", "Electrons between the atoms, as in an electride, count as an atom's unless the density has a maximum there.", "The values leave out spin–orbit coupling."], "structure": {"cell": {"a": 3.248, "c": 13.959}, "sites": [["Nb", "2g", 0, 0, 0.3346], ["Nb", "2h", "1/3", "2/3", 0.1561], ["Au", "1a", 0, 0, 0], ["Sn", "1d", "1/3", "2/3", 0.5], ["B", "2i", "2/3", "1/3", 0.2443]], "relaxed_in": "r²SCAN", "starting_structure": "a calculated one from the Open Quantum Materials Database"}, "values": {"mean_charges_e": {"Nb": 1.23, "Au": -1.05, "Sn": -0.62, "B": -1.63}, "charges_of_unlike_sites_e": {"Nb1": 1.1, "Nb2": 1.36}, "mean_basin_volumes_Å3": {"Nb": 14.0, "Au": 23.1, "Sn": 23.9, "B": 12.2}}, "ground_state": {"method": "r²SCAN", "program": "our DFT code", "energy_above_hull_meV_per_atom": 99, "magnetic_order": "none"}, "run_times": {"this_property": ["Our DFT code, r²SCAN single point with Bader charges (8 atoms, 900 k-points): 51 s on 4 vCPUs (Intel Xeon)."]}}